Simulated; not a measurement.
{"series": "On α-PdCl₂(110), one Pd atom takes 2 of an anionic ligand in exchange for the surface's halide", "what_changes": "the ligand", "about": "These values are gathered from the members' own records, and the series may have further members that aren't given here. A pair of members is compared in the methods that have both. The methods disagree on it if two put it in opposite orders, each by more than any stated margin, and it's otherwise too close to tell if one is within that margin. Signs are counted likewise. A percentage is null where the mean size is within the margin. Agreement between methods doesn't show that they're right.", "quantities": [{"quantity": "the energy to take up the last ligand from its acid, in eV", "methods_and_checks": ["A model of a step in thermal atomic layer etching. Materials and reagents are varied systematically, so this pair needn't be a known or workable etch. Each value is the energy of its equation's right side less the left, so a large positive one is a very unfavourable step. What isn't in square brackets is a gas. Each gas is the one written molecule, though some would condense or form dimers, as those of Al and Ga do strongly. Plane-wave PAW DFT, with no zero-point terms. Learned potentials proposed the structures, r²SCAN+rVV10 converged them, and any other method is a single point on those. RPBE has no dispersion term, so can put a state that dispersion binds, as it does a large adsorbed molecule, far too high. This sort missed our check against the temperatures at which chlorosilanes and TiCl₄ begin to etch fluoride powders, which tests only an order. Over 17 cases, the energy of an atom's whole removal from one flat face in r²SCAN+rVV10 put 28 of 38 like pairs (74%) in the measured order, where the mark was 75% and chance gives 50%. Those cases rest on seven slabs, and no other ligand or sort of surface was tested. With two or more ligands on the atom, one search alone can miss a far lower form. "], "members": [{"member": "Br", "note": "[Pd with 1 Br] + HBr → [Pd with 2 Br] + HCl.", "r²SCAN+rVV10": -0.29, "HSE06-D3(BJ)": -0.35, "rev-vdW-DF2": -0.28, "RPBE": -0.25}, {"member": "CF₃COO", "note": "[Pd with 1 CF₃COO] + CF₃COOH → [Pd with 2 CF₃COO] + HCl.", "r²SCAN+rVV10": 0.56, "HSE06-D3(BJ)": 0.67, "rev-vdW-DF2": 0.58, "RPBE": 0.6}, {"member": "C₂H₅", "note": "[Pd with 1 C₂H₅] + C₂H₆ → [Pd with 2 C₂H₅] + HCl. With 2 C₂H₅, a ligand is mainly bonded to a neighbouring Pd atom. By a learned potential, the surface with 2 C₂H₅ on its Pd atom and 2 Cl fewer is metastable by about 0.5 eV.", "r²SCAN+rVV10": 1.33, "HSE06-D3(BJ)": 1.36, "rev-vdW-DF2": 1.3, "RPBE": 1.6}, {"member": "H", "note": "[Pd with 1 H] + H₂ → [Pd with 2 H] + HCl. By a learned potential, the surface with 2 H on its Pd atom and 2 Cl fewer is metastable by about 0.3 eV.", "r²SCAN+rVV10": 0.95, "HSE06-D3(BJ)": 0.97, "rev-vdW-DF2": 0.78, "RPBE": 0.32}, {"member": "I", "note": "[Pd with 1 I] + HI → [Pd with 2 I] + HCl.", "r²SCAN+rVV10": -0.68, "HSE06-D3(BJ)": -0.83, "rev-vdW-DF2": -0.69, "RPBE": -0.67}, {"member": "Me₂amd", "note": "[Pd with 1 Me₂amd] + H(Me₂amd) → [Pd with 2 Me₂amd] + HCl. Me₂amd is N,N'-dimethylacetamidinate.", "r²SCAN+rVV10": 0.16, "HSE06-D3(BJ)": 0.23, "rev-vdW-DF2": 0.14, "RPBE": 0.47}, {"member": "NMe₂", "note": "[Pd with 1 NMe₂] + HNMe₂ → [Pd with 2 NMe₂] + HCl. NMe₂ is dimethylamide.", "r²SCAN+rVV10": 0.24, "HSE06-D3(BJ)": 0.32, "rev-vdW-DF2": 0.14, "RPBE": 0.12}, {"member": "OCH₃", "note": "[Pd with 1 OCH₃] + CH₃OH → [Pd with 2 OCH₃] + HCl.", "r²SCAN+rVV10": 0.71, "HSE06-D3(BJ)": 0.9, "rev-vdW-DF2": 0.7, "RPBE": 0.8}, {"member": "OH", "note": "[Pd with 1 OH] + H₂O → [Pd with 2 OH] + HCl.", "r²SCAN+rVV10": 0.76, "HSE06-D3(BJ)": 0.93, "rev-vdW-DF2": 0.74, "RPBE": 0.67}, {"member": "acac", "note": "[Pd with 1 acac] + Hacac → [Pd with 2 acac] + HCl. acac is acetylacetonate. By a learned potential, the surface with 2 acac on its Pd atom and 2 Cl fewer is metastable by about 0.3 eV.", "r²SCAN+rVV10": 0.35, "HSE06-D3(BJ)": 0.62, "rev-vdW-DF2": 0.41, "RPBE": 1.59}, {"member": "hfac", "note": "[Pd with 1 hfac] + Hhfac → [Pd with 2 hfac] + HCl. hfac is hexafluoroacetylacetonate. By a learned potential, the surface with 2 hfac on its Pd atom and 2 Cl fewer is metastable by about 0.2 eV.", "r²SCAN+rVV10": 0.63, "HSE06-D3(BJ)": 0.8, "rev-vdW-DF2": 0.73, "RPBE": 1.53}], "agreement": {"margin": 0.03, "all methods but RPBE": {"on_each_member's_sign": {"agree": 11, "disagree": 0}, "on_each_pair's_order": {"agree": 51, "disagree": 0, "too_close_to_tell": 4}}, "all methods": {"on_each_member's_sign": {"agree": 11, "disagree": 0}, "on_each_pair's_order": {"agree": 40, "disagree": 14, "too_close_to_tell": 1}}, "HSE06-D3(BJ) against r²SCAN+rVV10": {"on_each_member's_sign": {"agree": 11, "disagree": 0}, "on_each_pair's_order": {"agree": 54, "disagree": 0, "too_close_to_tell": 1}, "mean_difference": 0.0818, "mean_absolute_difference_as_percent_of_the_mean_size": 19.8, "mean_absolute_difference_in_changes_between_members_as_percent_of_their_mean_size": 21.5}, "rev-vdW-DF2 against r²SCAN+rVV10": {"on_each_member's_sign": {"agree": 11, "disagree": 0}, "on_each_pair's_order": {"agree": 52, "disagree": 0, "too_close_to_tell": 3}, "mean_difference": -0.0155, "mean_absolute_difference_as_percent_of_the_mean_size": 8.3, "mean_absolute_difference_in_changes_between_members_as_percent_of_their_mean_size": 12.3}, "RPBE against r²SCAN+rVV10": {"on_each_member's_sign": {"agree": 11, "disagree": 0}, "on_each_pair's_order": {"agree": 40, "disagree": 14, "too_close_to_tell": 1}, "mean_difference": 0.187, "mean_absolute_difference_as_percent_of_the_mean_size": 56.2, "mean_absolute_difference_in_changes_between_members_as_percent_of_their_mean_size": 84.3}}}, {"quantity": "the energy for the atom to leave with its ligands, in eV", "methods_and_checks": ["A model of a step in thermal atomic layer etching. Materials and reagents are varied systematically, so this pair needn't be a known or workable etch. Each value is the energy of its equation's right side less the left, so a large positive one is a very unfavourable step. What isn't in square brackets is a gas. Each gas is the one written molecule, though some would condense or form dimers, as those of Al and Ga do strongly. Plane-wave PAW DFT, with no zero-point terms. Learned potentials proposed the structures, r²SCAN+rVV10 converged them, and any other method is a single point on those. RPBE has no dispersion term, so can put a state that dispersion binds, as it does a large adsorbed molecule, far too high. This sort missed our check against the temperatures at which chlorosilanes and TiCl₄ begin to etch fluoride powders, which tests only an order. Over 17 cases, the energy of an atom's whole removal from one flat face in r²SCAN+rVV10 put 28 of 38 like pairs (74%) in the measured order, where the mark was 75% and chance gives 50%. Those cases rest on seven slabs, and no other ligand or sort of surface was tested. With two or more ligands on the atom, one search alone can miss a far lower form. "], "members": [{"member": "Br", "note": "[Pd with 2 Br] → [vacancy] + PdBr₂. In r²SCAN+rVV10 another spin of PdBr₂ lies within 0.3 eV, which the other methods didn't calculate and may prefer. The Pd ion's spin changes, on which methods differ much. In r²SCAN+rVV10 the vacancy can heal by 1.3 eV.", "r²SCAN+rVV10": 5.24, "HSE06-D3(BJ)": 5.74, "rev-vdW-DF2": 4.58, "RPBE": 2.25}, {"member": "CF₃COO", "note": "[Pd with 2 CF₃COO] → [vacancy] + Pd(CF₃COO)₂. In r²SCAN+rVV10 the vacancy can heal by 1.3 eV.", "r²SCAN+rVV10": 3.69, "HSE06-D3(BJ)": 3.9, "rev-vdW-DF2": 3.11, "RPBE": 1.15}, {"member": "C₂H₅", "note": "[Pd with 2 C₂H₅] → [vacancy] + Pd(C₂H₅)₂. With 2 C₂H₅, a ligand is mainly bonded to a neighbouring Pd atom. By a learned potential, the surface with 2 C₂H₅ on its Pd atom and 2 Cl fewer is metastable by about 0.5 eV. In r²SCAN+rVV10 the vacancy can heal by 1.3 eV.", "r²SCAN+rVV10": 3.62, "HSE06-D3(BJ)": 3.83, "rev-vdW-DF2": 2.91, "RPBE": 0.37}, {"member": "H", "note": "[Pd with 2 H] → [vacancy] + PdH₂. By a learned potential, the surface with 2 H on its Pd atom and 2 Cl fewer is metastable by about 0.3 eV. In r²SCAN+rVV10 the vacancy can heal by 1.3 eV.", "r²SCAN+rVV10": 3.82, "HSE06-D3(BJ)": 3.82, "rev-vdW-DF2": 3.41, "RPBE": 1.98}, {"member": "I", "note": "[Pd with 2 I] → [vacancy] + PdI₂. In r²SCAN+rVV10 another spin of PdI₂ lies within 0.3 eV, which the other methods didn't calculate and may prefer. In r²SCAN+rVV10 the vacancy can heal by 1.3 eV.", "r²SCAN+rVV10": 5.27, "HSE06-D3(BJ)": 5.73, "rev-vdW-DF2": 4.61, "RPBE": 2.33}, {"member": "Me₂amd", "note": "[Pd with 2 Me₂amd] → [vacancy] + Pd(Me₂amd)₂. In r²SCAN+rVV10 the vacancy can heal by 1.3 eV.", "r²SCAN+rVV10": 3.98, "HSE06-D3(BJ)": 4.12, "rev-vdW-DF2": 3.39, "RPBE": 1.01}, {"member": "NMe₂", "note": "[Pd with 2 NMe₂] → [vacancy] + Pd(NMe₂)₂. In r²SCAN+rVV10 the vacancy can heal by 1.3 eV.", "r²SCAN+rVV10": 5.82, "HSE06-D3(BJ)": 6.25, "rev-vdW-DF2": 5.02, "RPBE": 2.93}, {"member": "OCH₃", "note": "[Pd with 2 OCH₃] → [vacancy] + Pd(OCH₃)₂. The Pd ion's spin changes, on which methods differ much. In r²SCAN+rVV10 the vacancy can heal by 1.3 eV.", "r²SCAN+rVV10": 5.21, "HSE06-D3(BJ)": 5.33, "rev-vdW-DF2": 4.47, "RPBE": 2.0}, {"member": "OH", "note": "[Pd with 2 OH] → [vacancy] + Pd(OH)₂. The Pd ion's spin changes, on which methods differ much. In r²SCAN+rVV10 the vacancy can heal by 1.3 eV.", "r²SCAN+rVV10": 5.45, "HSE06-D3(BJ)": 5.52, "rev-vdW-DF2": 4.75, "RPBE": 2.62}, {"member": "acac", "note": "[Pd with 2 acac] → [vacancy] + Pd(acac)₂. By a learned potential, the surface with 2 acac on its Pd atom and 2 Cl fewer is metastable by about 0.3 eV. In r²SCAN+rVV10 the vacancy can heal by 1.3 eV.", "r²SCAN+rVV10": 2.59, "HSE06-D3(BJ)": 2.72, "rev-vdW-DF2": 2.05, "RPBE": -0.8}, {"member": "hfac", "note": "[Pd with 2 hfac] → [vacancy] + Pd(hfac)₂. By a learned potential, the surface with 2 hfac on its Pd atom and 2 Cl fewer is metastable by about 0.2 eV. In r²SCAN+rVV10 the vacancy can heal by 1.3 eV.", "r²SCAN+rVV10": 1.85, "HSE06-D3(BJ)": 1.96, "rev-vdW-DF2": 1.25, "RPBE": -1.17}], "agreement": {"margin": 0.03, "all methods but RPBE": {"on_each_member's_sign": {"agree": 11, "disagree": 0}, "on_each_pair's_order": {"agree": 48, "disagree": 3, "too_close_to_tell": 4}}, "all methods": {"on_each_member's_sign": {"agree": 9, "disagree": 2}, "on_each_pair's_order": {"agree": 46, "disagree": 5, "too_close_to_tell": 4}}, "HSE06-D3(BJ) against r²SCAN+rVV10": {"on_each_member's_sign": {"agree": 11, "disagree": 0}, "on_each_pair's_order": {"agree": 49, "disagree": 3, "too_close_to_tell": 3}, "mean_difference": 0.216, "mean_absolute_difference_as_percent_of_the_mean_size": 5.1, "mean_absolute_difference_in_changes_between_members_as_percent_of_their_mean_size": 13.0}, "rev-vdW-DF2 against r²SCAN+rVV10": {"on_each_member's_sign": {"agree": 11, "disagree": 0}, "on_each_pair's_order": {"agree": 52, "disagree": 0, "too_close_to_tell": 3}, "mean_difference": -0.635, "mean_absolute_difference_as_percent_of_the_mean_size": 15.0, "mean_absolute_difference_in_changes_between_members_as_percent_of_their_mean_size": 8.4}, "RPBE against r²SCAN+rVV10": {"on_each_member's_sign": {"agree": 9, "disagree": 2}, "on_each_pair's_order": {"agree": 50, "disagree": 2, "too_close_to_tell": 3}, "mean_difference": -2.9, "mean_absolute_difference_as_percent_of_the_mean_size": 68.5, "mean_absolute_difference_in_changes_between_members_as_percent_of_their_mean_size": 29.6}}}, {"quantity": "the energy of the whole removal from this site, in eV", "methods_and_checks": ["A model of a step in thermal atomic layer etching. Materials and reagents are varied systematically, so this pair needn't be a known or workable etch. Each value is the energy of its equation's right side less the left, so a large positive one is a very unfavourable step. What isn't in square brackets is a gas. Each gas is the one written molecule, though some would condense or form dimers, as those of Al and Ga do strongly. Plane-wave PAW DFT, with no zero-point terms. Learned potentials proposed the structures, r²SCAN+rVV10 converged them, and any other method is a single point on those. RPBE has no dispersion term, so can put a state that dispersion binds, as it does a large adsorbed molecule, far too high. This sort missed our check against the temperatures at which chlorosilanes and TiCl₄ begin to etch fluoride powders, which tests only an order. Over 17 cases, the energy of an atom's whole removal from one flat face in r²SCAN+rVV10 put 28 of 38 like pairs (74%) in the measured order, where the mark was 75% and chance gives 50%. Those cases rest on seven slabs, and no other ligand or sort of surface was tested. With two or more ligands on the atom, one search alone can miss a far lower form. "], "members": [{"member": "Br", "note": "[surface] + 2 HBr → [vacancy] + PdBr₂ + 2 HCl. In r²SCAN+rVV10 another spin of PdBr₂ lies within 0.3 eV, which the other methods didn't calculate and may prefer. The Pd ion's spin changes, on which methods differ much. In r²SCAN+rVV10 the vacancy can heal by 1.3 eV.", "r²SCAN+rVV10": 4.67, "HSE06-D3(BJ)": 5.04, "rev-vdW-DF2": 4.03, "RPBE": 1.76}, {"member": "CF₃COO", "note": "[surface] + 2 CF₃COOH → [vacancy] + Pd(CF₃COO)₂ + 2 HCl. In r²SCAN+rVV10 the vacancy can heal by 1.3 eV.", "r²SCAN+rVV10": 4.89, "HSE06-D3(BJ)": 5.43, "rev-vdW-DF2": 4.29, "RPBE": 2.34}, {"member": "C₂H₅", "note": "[surface] + 2 C₂H₆ → [vacancy] + Pd(C₂H₅)₂ + 2 HCl. In r²SCAN+rVV10 the vacancy can heal by 1.3 eV.", "r²SCAN+rVV10": 6.58, "HSE06-D3(BJ)": 6.88, "rev-vdW-DF2": 5.81, "RPBE": 3.85}, {"member": "H", "note": "[surface] + 2 H₂ → [vacancy] + PdH₂ + 2 HCl. In r²SCAN+rVV10 the vacancy can heal by 1.3 eV.", "r²SCAN+rVV10": 5.7, "HSE06-D3(BJ)": 5.71, "rev-vdW-DF2": 4.98, "RPBE": 2.56}, {"member": "I", "note": "[surface] + 2 HI → [vacancy] + PdI₂ + 2 HCl. In r²SCAN+rVV10 another spin of PdI₂ lies within 0.3 eV, which the other methods didn't calculate and may prefer. In r²SCAN+rVV10 the vacancy can heal by 1.3 eV.", "r²SCAN+rVV10": 4.0, "HSE06-D3(BJ)": 4.16, "rev-vdW-DF2": 3.33, "RPBE": 1.1}, {"member": "Me₂amd", "note": "[surface] + 2 H(Me₂amd) → [vacancy] + Pd(Me₂amd)₂ + 2 HCl. In r²SCAN+rVV10 the vacancy can heal by 1.3 eV.", "r²SCAN+rVV10": 4.45, "HSE06-D3(BJ)": 4.81, "rev-vdW-DF2": 3.73, "RPBE": 2.0}, {"member": "NMe₂", "note": "[surface] + 2 HNMe₂ → [vacancy] + Pd(NMe₂)₂ + 2 HCl. In r²SCAN+rVV10 the vacancy can heal by 1.3 eV.", "r²SCAN+rVV10": 5.96, "HSE06-D3(BJ)": 6.57, "rev-vdW-DF2": 5.02, "RPBE": 3.08}, {"member": "OCH₃", "note": "[surface] + 2 CH₃OH → [vacancy] + Pd(OCH₃)₂ + 2 HCl. The Pd ion's spin changes, on which methods differ much. In r²SCAN+rVV10 the vacancy can heal by 1.3 eV.", "r²SCAN+rVV10": 6.49, "HSE06-D3(BJ)": 7.0, "rev-vdW-DF2": 5.73, "RPBE": 3.55}, {"member": "OH", "note": "[surface] + 2 H₂O → [vacancy] + Pd(OH)₂ + 2 HCl. The Pd ion's spin changes, on which methods differ much. In r²SCAN+rVV10 the vacancy can heal by 1.3 eV.", "r²SCAN+rVV10": 7.01, "HSE06-D3(BJ)": 7.39, "rev-vdW-DF2": 6.27, "RPBE": 3.97}, {"member": "acac", "note": "[surface] + 2 Hacac → [vacancy] + Pd(acac)₂ + 2 HCl. In r²SCAN+rVV10 the vacancy can heal by 1.3 eV.", "r²SCAN+rVV10": 3.82, "HSE06-D3(BJ)": 4.39, "rev-vdW-DF2": 3.31, "RPBE": 1.53}, {"member": "hfac", "note": "[surface] + 2 Hhfac → [vacancy] + Pd(hfac)₂ + 2 HCl. In r²SCAN+rVV10 the vacancy can heal by 1.3 eV.", "r²SCAN+rVV10": 3.64, "HSE06-D3(BJ)": 4.24, "rev-vdW-DF2": 3.15, "RPBE": 1.4}], "agreement": {"margin": 0.03, "all methods but RPBE": {"on_each_member's_sign": {"agree": 11, "disagree": 0}, "on_each_pair's_order": {"agree": 52, "disagree": 3}}, "all methods": {"on_each_member's_sign": {"agree": 11, "disagree": 0}, "on_each_pair's_order": {"agree": 51, "disagree": 4}}, "HSE06-D3(BJ) against r²SCAN+rVV10": {"on_each_member's_sign": {"agree": 11, "disagree": 0}, "on_each_pair's_order": {"agree": 52, "disagree": 3}, "mean_difference": 0.401, "mean_absolute_difference_as_percent_of_the_mean_size": 7.7, "mean_absolute_difference_in_changes_between_members_as_percent_of_their_mean_size": 15.4}, "rev-vdW-DF2 against r²SCAN+rVV10": {"on_each_member's_sign": {"agree": 11, "disagree": 0}, "on_each_pair's_order": {"agree": 54, "disagree": 0, "too_close_to_tell": 1}, "mean_difference": -0.687, "mean_absolute_difference_as_percent_of_the_mean_size": 13.2, "mean_absolute_difference_in_changes_between_members_as_percent_of_their_mean_size": 10.2}, "RPBE against r²SCAN+rVV10": {"on_each_member's_sign": {"agree": 11, "disagree": 0}, "on_each_pair's_order": {"agree": 52, "disagree": 3}, "mean_difference": -2.73, "mean_absolute_difference_as_percent_of_the_mean_size": 52.6, "mean_absolute_difference_in_changes_between_members_as_percent_of_their_mean_size": 25.0}}}, {"quantity": "the energy of the whole removal from the bulk crystal, in eV", "methods_and_checks": ["A model of a step in thermal atomic layer etching. Materials and reagents are varied systematically, so this pair needn't be a known or workable etch. Each value is the energy of its equation's right side less the left, so a large positive one is a very unfavourable step. What isn't in square brackets is a gas. Each gas is the one written molecule, though some would condense or form dimers, as those of Al and Ga do strongly. Plane-wave PAW DFT, with no zero-point terms. Learned potentials proposed the structures, r²SCAN+rVV10 converged them, and any other method is a single point on those. RPBE has no dispersion term, so can put a state that dispersion binds, as it does a large adsorbed molecule, far too high. This sort missed our check against the temperatures at which chlorosilanes and TiCl₄ begin to etch fluoride powders, which tests only an order. Over 17 cases, the energy of an atom's whole removal from one flat face in r²SCAN+rVV10 put 28 of 38 like pairs (74%) in the measured order, where the mark was 75% and chance gives 50%. Those cases rest on seven slabs, and no other ligand or sort of surface was tested. With two or more ligands on the atom, one search alone can miss a far lower form. "], "members": [{"member": "Br", "note": "[Pd's share of the crystal] + 2 HBr → PdBr₂ + 2 HCl. In r²SCAN+rVV10 another spin of PdBr₂ lies within 0.3 eV, which the other methods didn't calculate and may prefer. The Pd ion's spin changes, on which methods differ much.", "r²SCAN+rVV10": 2.37, "HSE06-D3(BJ)": 2.49, "rev-vdW-DF2": 2.1, "RPBE": 0.86}, {"member": "CF₃COO", "note": "[Pd's share of the crystal] + 2 CF₃COOH → Pd(CF₃COO)₂ + 2 HCl.", "r²SCAN+rVV10": 2.6, "HSE06-D3(BJ)": 2.89, "rev-vdW-DF2": 2.36, "RPBE": 1.44}, {"member": "C₂H₅", "note": "[Pd's share of the crystal] + 2 C₂H₆ → Pd(C₂H₅)₂ + 2 HCl.", "r²SCAN+rVV10": 4.28, "HSE06-D3(BJ)": 4.34, "rev-vdW-DF2": 3.88, "RPBE": 2.95}, {"member": "H", "note": "[Pd's share of the crystal] + 2 H₂ → PdH₂ + 2 HCl.", "r²SCAN+rVV10": 3.41, "HSE06-D3(BJ)": 3.16, "rev-vdW-DF2": 3.05, "RPBE": 1.67}, {"member": "I", "note": "[Pd's share of the crystal] + 2 HI → PdI₂ + 2 HCl. In r²SCAN+rVV10 another spin of PdI₂ lies within 0.3 eV, which the other methods didn't calculate and may prefer.", "r²SCAN+rVV10": 1.71, "HSE06-D3(BJ)": 1.62, "rev-vdW-DF2": 1.4, "RPBE": 0.2}, {"member": "Me₂amd", "note": "[Pd's share of the crystal] + 2 H(Me₂amd) → Pd(Me₂amd)₂ + 2 HCl.", "r²SCAN+rVV10": 2.15, "HSE06-D3(BJ)": 2.27, "rev-vdW-DF2": 1.8, "RPBE": 1.1}, {"member": "NMe₂", "note": "[Pd's share of the crystal] + 2 HNMe₂ → Pd(NMe₂)₂ + 2 HCl.", "r²SCAN+rVV10": 3.67, "HSE06-D3(BJ)": 4.02, "rev-vdW-DF2": 3.09, "RPBE": 2.19}, {"member": "OCH₃", "note": "[Pd's share of the crystal] + 2 CH₃OH → Pd(OCH₃)₂ + 2 HCl. The Pd ion's spin changes, on which methods differ much.", "r²SCAN+rVV10": 4.2, "HSE06-D3(BJ)": 4.46, "rev-vdW-DF2": 3.8, "RPBE": 2.65}, {"member": "OH", "note": "[Pd's share of the crystal] + 2 H₂O → Pd(OH)₂ + 2 HCl. The Pd ion's spin changes, on which methods differ much.", "r²SCAN+rVV10": 4.71, "HSE06-D3(BJ)": 4.85, "rev-vdW-DF2": 4.34, "RPBE": 3.07}, {"member": "acac", "note": "[Pd's share of the crystal] + 2 Hacac → Pd(acac)₂ + 2 HCl.", "r²SCAN+rVV10": 1.53, "HSE06-D3(BJ)": 1.85, "rev-vdW-DF2": 1.38, "RPBE": 0.63}, {"member": "hfac", "note": "[Pd's share of the crystal] + 2 Hhfac → Pd(hfac)₂ + 2 HCl.", "r²SCAN+rVV10": 1.34, "HSE06-D3(BJ)": 1.7, "rev-vdW-DF2": 1.22, "RPBE": 0.51}], "agreement": {"margin": 0.03, "all methods but RPBE": {"on_each_member's_sign": {"agree": 11, "disagree": 0}, "on_each_pair's_order": {"agree": 52, "disagree": 3}}, "all methods": {"on_each_member's_sign": {"agree": 11, "disagree": 0}, "on_each_pair's_order": {"agree": 51, "disagree": 4}}, "HSE06-D3(BJ) against r²SCAN+rVV10": {"on_each_member's_sign": {"agree": 11, "disagree": 0}, "on_each_pair's_order": {"agree": 52, "disagree": 3}, "mean_difference": 0.153, "mean_absolute_difference_as_percent_of_the_mean_size": 7.4, "mean_absolute_difference_in_changes_between_members_as_percent_of_their_mean_size": 15.4}, "rev-vdW-DF2 against r²SCAN+rVV10": {"on_each_member's_sign": {"agree": 11, "disagree": 0}, "on_each_pair's_order": {"agree": 54, "disagree": 0, "too_close_to_tell": 1}, "mean_difference": -0.323, "mean_absolute_difference_as_percent_of_the_mean_size": 11.1, "mean_absolute_difference_in_changes_between_members_as_percent_of_their_mean_size": 10.2}, "RPBE against r²SCAN+rVV10": {"on_each_member's_sign": {"agree": 11, "disagree": 0}, "on_each_pair's_order": {"agree": 52, "disagree": 3}, "mean_difference": -1.34, "mean_absolute_difference_as_percent_of_the_mean_size": 46.0, "mean_absolute_difference_in_changes_between_members_as_percent_of_their_mean_size": 25.1}}}]}